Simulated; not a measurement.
{"formula": "AgPd(IO3)3", "space_group": "P-1", "property": "relaxed structure and ground state", "method": {"name": "PBEsol", "program": "dft", "in_general": "The crystal is relaxed with density functional theory in a plane-wave PAW code, using PBEsol, a GGA functional, with spin. DFT starts from a learned potential's guess (PET-MAD or PET-OMat) where that lies near the starting structure, and from the starting structure too where the guess goes far. A few collinear magnetic orders are tried wherever a moment survives, and the relaxation keeps the starting symmetry unless such an order lowers it. All this is at 0 K, for perfectly ordered crystals, without zero-point energy, spin–orbit coupling, a Hubbard U or long-range dispersion forces."}, "structure": {"cell": {"a": 7.106, "b": 8.825, "c": 7.738, "alpha": 66.37, "beta": 85.74, "gamma": 91.73}, "sites": [["Ag", "2i", 0.3209, 0.1002, 0.1968], ["Pd", "1a", 0, 0, 0], ["Pd", "1b", 0, 0, 0.5], ["I", "2i", 0.2793, 0.6967, 0.6908], ["I", "2i", 0.26, 0.2452, 0.6148], ["I", "2i", 0.2977, 0.7166, 0.1805], ["O", "2i", 0.0674, 0.229, 0.8072], ["O", "2i", 0.2267, 0.9179, 0.6358], ["O", "2i", 0.0855, 0.2327, 0.4465], ["O", "2i", 0.2413, 0.6231, -0.0494], ["O", "2i", 0.2664, 0.9331, 0.0013], ["O", "2i", 0.2836, 0.4679, 0.5162], ["O", "2i", 0.3375, 0.8101, 0.3582], ["O", "2i", 0.4485, 0.2807, 0.8824], ["O", "2i", 0.5386, 0.7327, 0.6722]], "relaxed_in": "PBEsol", "starting_structure": "a measured one from the Crystallography Open Database", "before_relaxation": {"space_group": "P-1", "cell": {"a": 7.315, "b": 7.991, "c": 8.575, "alpha": 63.75, "beta": 76.59, "gamma": 82.27}, "sites": [["Ag", "2i", 0.3167, 0.1786, 0.1575], ["Pd", "1a", 0, 0, 0], ["Pd", "1b", 0, 0, 0.5], ["I", "2i", 0.2465, 0.644, 0.768], ["I", "2i", 0.2798, 0.2091, 0.603], ["I", "2i", 0.3058, 0.7156, 0.2144], ["O", "2i", 0.0791, 0.2238, 0.7721], ["O", "2i", 0.0894, 0.8586, 0.731], ["O", "2i", 0.1405, 0.2263, 0.4422], ["O", "2i", 0.2136, 0.5601, 0.0035], ["O", "2i", 0.2738, 0.9311, 0.0134], ["O", "2i", 0.3214, 0.4513, 0.5092], ["O", "2i", 0.325, 0.8335, 0.3455], ["O", "2i", 0.4461, 0.3266, 0.8576], ["O", "2i", 0.4625, 0.7641, 0.6871]]}}, "values": {"volume_Å3_per_atom": 15.8, "density_g_per_cm3": 5.55, "formation_energy_eV_per_atom": -0.331, "band_gap_eV": 1.48, "least_direct_gap_eV": 1.57, "magnetic_order": "none"}, "measured": ["The calculation began from the structure of COD 4316839 (Sun et al., Inorganic Chemistry, 2010, doi:10.1021/ic101370v)."], "notes_on_the_results": {"notes": ["Relaxed AgPdI₃O₉: space group P-1, 28 atoms in the primitive cell, 15.80 Å³ per atom, 5.55 g/cm³", "Neighbours: Ag has 4 O at 2.34 to 2.54 Å and 2 Pd at 2.98 and 3.13 Å [AgO₄, all to one side, with angles of 65 to 163°]. Pd1 and Pd2 have 4 O at 1.98 to 2.00 Å and 2 Ag at 2.98 to 3.13 Å [PdO₄ square, angles 86 to 94°]. I1 and I3 have 4 O (3 at 1.83 to 1.90 and 1 at 2.29 to 2.36 Å) [IO₃ trigonal pyramid]. I2 has 4 O (1 at 1.80, 2 at 1.90 and 1 at 2.49 Å) [IO₃ trigonal pyramid]. O1, O2 and O3 have 1 I at 1.88 to 1.90 Å and 1 Pd at 1.98 to 1.99 Å (I–O–Pd 112 to 117°). O4 has 2 I at 1.84 and 2.29 Å (139° apart). O5 has 1 I at 1.89 Å, 1 Pd at 2.00 Å (I–O–Pd 114°) and 1 Ag at 2.54 Å. O6 has 1 I at 1.80 Å. O7 and O9 have 2 I (1 at 1.85 to 1.90 and 1 at 2.36 to 2.49 Å) and 1 Ag at 2.34 to 2.37 Å. O8 has 1 I at 1.83 Å and 1 Ag at 2.40 Å (I–O–Ag 118°). The shortest Pd–Pd distance is 3.87 Å.", "The strongest bonds, judged by their lengths, form layers, and the shortest contact between those is I–O at 2.64 Å.", "DFT ends in this structure from a learned potential's guess, which lay near the starting structure.", "Formation energy: −0.331 eV per atom, from fcc Ag (space group Fm-3m), fcc Pd (space group Fm-3m), solid I₂ (space group Cmce) and O₂ molecules.", "Magnetism: no moments survive from a start with parallel spins.", "Band gap (PBEsol): 1.48 eV, indirect, from Γ to the zone-boundary point k = (0.5, 0, 0). The least direct gap is 1.57 eV, at the zone-boundary point k = (0.5, 0, 0). Here k is in the reciprocal axes of the conventional cell."]}, "run_times": {"this_calculation": ["The learned potential PET-MAD, first guess at the structure, which DFT may not use (28 atoms): 18 s on 4 vCPUs (Intel Xeon).", "PBEsol single point (28 atoms, 3×3×3 k-mesh, spin-polarised): 9 s on 16 vCPUs (AMD EPYC).", "PBEsol relaxation, 3 runs (28 atoms): from 14 s (24 k-points, 7 steps) to 1.9 min (3×3×3 k-mesh, 21 steps) on 16 vCPUs, summing to 2.4 min.", "PBEsol single point with band energies, 2 runs (28 atoms, 24 k-points): 16 s (bands at 44 k-points) and 57 s (bands at 107 k-points) on 16 vCPUs (Intel Xeon).", "Together these used 61 vCPU-minutes."]}}